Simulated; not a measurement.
{"formula": "PaTe2At2", "space_group": "C2/m", "property": "relaxed structure and formation energy", "method": {"name": "r²SCAN+rVV10", "program": "dft", "known_error": "On compounds of Pa to Cm in our tests, with or without rVV10, it missed over 50 measured formation enthalpies by 0.07 to 0.08 eV per atom and 147 volumes by 2.2% on average."}, "notes": ["A learned potential took the relaxation's first steps, and DFT finished it. No distortion of lower symmetry was looked for, except any that an order of spins or orbitals brings, so the crystal may be unstable against one.", "The values with spin–orbit coupling rest on a further run, with no atom moved and the spins started along c. All the others leave it out. With Pa to Cm we haven't tested the coupling's effect on the formation energy against measurement, and it can differ much between functionals and between programs.", "The hull is built from a list of measured and predicted phases of these elements, in the same method. Most of those were relaxed by a learned potential and then loosely by DFT, which in a few left the potential's cell as it was.", "A label such as Te1 counts that element's sites, in the structure's order.", "Our list of phases has no other structure of this formula, so none was compared.", "Nearly all the compounds of At from which the hull is built are copies of like elements' compounds, so a missing competing phase is likelier than usual.", "Few compounds of Pa have been made, so a missing competing phase is likelier than usual.", "Spin–orbit coupling, left out unless a result names it, is strong in At. In our r²SCAN tests it raised four astatides' formation energies by 0.2 eV per At atom, lowered KAtF₄'s by as much, and narrowed the astatides' gaps by up to 0.9 eV.", "A partly filled 5f shell has several states in r²SCAN, and a calculation can end in one that is up to 0.1 eV per atom above the lowest, with another gap and another ranking of the magnetic orders. In our tests, r²SCAN's volumes for metals with moments on uranium, plutonium or americium ran from 6% too small to 15% too large.", "Its gap is called direct or indirect in the zone of the magnetic cell, which is twice as large as the crystal's primitive cell and folds its bands.", "r²SCAN+rVV10 can choose the wrong magnetic order, or give one to a crystal that really has none."], "caution": "Some of these results are doubtful; see the notes after them.", "structure": {"cell": {"a": 7.72, "b": 14.15, "c": 7.858, "beta": 110.68}, "sites": [["Pa", "4g", 0, 0.1356, 0], ["Te", "4i", 0.1307, 0, 0.3394], ["Te", "4i", 0.3426, 0, 0.1223], ["At", "8j", 0.2331, 0.2058, 0.7452]], "relaxed_in": "r²SCAN+rVV10", "before_relaxation": {"source": "a guess, made by putting other elements into another crystal's structure, with its cell estimated from like compounds, by learned potentials and a fit to DFT's volumes", "space_group": "C2/m", "cell": {"a": 7.765, "b": 14.269, "c": 8.052, "beta": 108.46}, "sites": [["Pa", "4g", 0, 0.1388, 0], ["Te", "4i", 0.1118, 0, 0.3267], ["Te", "4i", 0.3345, 0, 0.1173], ["At", "8j", 0.2433, 0.209, 0.7613]]}}, "values": {"formation_energy_eV_per_atom": -0.777, "energy_above_hull_meV_per_atom": 10, "band_gap_eV": 0.09, "gap_is_direct": false, "least_direct_gap_eV": 0.11, "density_g_per_cm3": 7.5, "volume_Å3_per_atom": 40.15, "magnetic_order": "antiferromagnetic", "kind_of_order_is_decided_in_this_method": false, "net_moment_μB_per_formula_unit": 0.0, "formation_energy_with_spin_orbit_eV_per_atom": -0.719, "band_gap_with_spin_orbit_eV": 0.0, "dimensions_of_bonding": 2, "is_polar": false, "nearest_neighbours_Å": {"Te–Te": 2.75, "Pa–Te": 3.13, "Pa–At": 3.22}, "neighbours": {"Pa": "4 Te (2 at 3.13 and 2 at 3.15 Å), 4 At (2 at 3.22 and 2 at 3.28 Å) and 1 Pa at 3.84 Å", "Te1": "1 Te at 2.75 Å and 2 Pa at 3.15 Å", "Te2": "1 Te at 2.75 Å and 2 Pa at 3.13 Å", "At": "2 Pa at 3.22 and 3.28 Å (102° apart)"}, "lowest_mixture_of_other_formulas": [{"formula": "PaTe3", "space_group": "P2_1/m", "share_of_atoms": 0.48, "formation_energy_eV_per_atom": -0.881, "structure_is_by_analogy": true}, {"formula": "PaAt5", "space_group": "C2/m", "share_of_atoms": 0.48, "formation_energy_eV_per_atom": -0.76, "structure_is_by_analogy": true}, {"formula": "Te", "share_of_atoms": 0.04}], "energy_above_that_mixture_meV_per_atom": 10}, "notes_on_the_results": {"notes": ["Through its 4 Te, Pa shares a face with 1 Pa. That count leaves out At.", "The strongest bonds, judged by their lengths, form layers, and the shortest contact between those is Te–Te at 3.75 Å.", "The formation energy is relative to tetragonal Pa, trigonal Te and solid At₂ (a calculated form, as the solid has never been made).", "The relaxed crystal is itself among the listed phases, one built by analogy with a form of ThTe₂I₂.", "The moments on protactinium are the spins alone, without the orbital moment, which opposes the spin and is usually as large or larger. The real moments on protactinium, and their order, may be quite different, and in many such metals they vanish.", "Astatine and protactinium have no stable isotopes, so this crystal is radioactive.", "The magnetic order is undecided, since the lowest states are too close to rank with confidence.", "In its magnetic order, a distortion strains the crystal by up to 0.2% and shifts atoms by up to 0.04 Å, which is averaged out in the structure that is given. Before that averaging, Pa has 4 Te at 3.10 to 3.18 Å.", "With spin–orbit coupling it has no gap, as the valence and conduction bands touch.", "In r²SCAN+rVV10, a gap as narrow as this crystal's is often half the real one, or less."]}, "run_times": {"relaxation_and_ground_state": ["The learned potential PET-MAD, first guess at the structure, which DFT may not use (10 atoms): 13 s on 4 vCPUs (AMD EPYC).", "r²SCAN+rVV10 single point (10 atoms, 3×3×3 k-mesh, spin-polarised): 2.3 min on 4 vCPUs (Intel Xeon).", "r²SCAN+rVV10 single point, 22 runs (light settings): from 19 s (10 atoms, 5×5×5 k-mesh) to 17 min (20 atoms, 72 k-points, spin-polarised) on 16 vCPUs (Intel Xeon), summing to 71 min.", "r²SCAN+rVV10 relaxation, 9 runs (spin-polarised): from 4.5 min (10 atoms, 288 k-points, 2 steps) to 80 min (20 atoms, 72 k-points, 26 steps) on 16 vCPUs (Intel Xeon), summing to 5.9 h.", "r²SCAN+rVV10 single point with band energies, 3 runs (20 atoms, spin-polarised): from 9.1 min (40 k-points, bands at 14 k-points) to 28 min (144 k-points, bands at 190 k-points) on 16 vCPUs (Intel Xeon), summing to 60 min.", "r²SCAN+rVV10+SOC single point with band energies (20 atoms, 40 k-points, bands at 14 k-points): 52 min on 16 vCPUs (Intel Xeon).", "Together these used 143 vCPU-hours."]}}